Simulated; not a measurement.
{"formula": "Ba2TiSi2O8", "space_group": "P4bm", "property": "core-level shift in X-ray photoemission", "of": {"line": "Ti 2p", "reference": "titanium, in space group 194"}, "method": {"name": "r²SCAN without spin–orbit coupling, with a core electron taken out of one atom in a supercell of 52 atoms, and the valence electrons relaxed (ΔSCF). Our own script subtracts the reference crystal's result", "program": "VASP 6.6.1, with our DFT code and pydefect 0.10.1 for a charged supercell's images", "known_error": "In our tests on 16 lines of oxides with a gap, 11 shifts were 0.4 to 1.5 eV above the measured ones, by 1.1 on average, and the others, which were Ti's and those of the narrow-gap Bi₂O₂Se, were up to 0.8 below them."}, "notes": ["The hole leaves the supercell charged. The screening part includes a correction of +0.72 eV for its periodic images, with the electrons' permittivity of 3.1 to 3.2 that our DFT code gives in r²SCAN.", "Counted from the valence band's top, as the known error's measurements of such crystals are too, a shift tells as much of that top as of the atom's charge. Counted from the Fermi level, as most spectra are, the line would lie higher by up to that top's real distance from the conduction band. The top is r²SCAN's, whose error differs between kinds of state, so a small shift between two crystals with unlike tops may be the functional's.", "A positive shift is a higher binding energy than the reference's. The initial-state part is from the level's depth in the ground state, and the screening part is positive where the hole is screened less well than in the reference. Satellites, vibrations and surfaces are left out.", "The level's depth is from the crystal's own cell, and the screening part from two runs of the supercell with the same settings, with the hole and without. There the hole's atom is a species of its own, and the others may have softer PAW files.", "The reference was calculated at its measured structure.", "The remaining notes are on the crystal's structure and ground state.", "In a wide-gap oxide of Ti, V, Nb, Ta, Mo or W, the gap in r²SCAN is typically 0 to 15% below the measured edge of absorption, by our tests."], "values": {"binding_energy_from_the_valence_band_top_eV": 455.09, "binding_energy_shift_eV": 1.29, "initial_state_part_eV": -1.35, "screening_part_eV": 2.64, "counted_from": "the valence band's top", "reference_counted_from": "the Fermi level"}, "structure": {"cell": {"a": 8.552, "c": 5.214}, "sites": [["Ba", "4c", 0.1731, 0.6731, 0], ["Ti", "2a", 0, 0, 0.4596], ["Si", "4c", 0.3719, 0.8719, 0.4831], ["O", "2a", 0, 0, 0.7833], ["O", "2b", 0.5, 0, 0.3673], ["O", "4c", 0.3736, 0.8736, 0.7884], ["O", "8d", 0.0772, 0.2073, 0.3518]], "relaxed_in": "r²SCAN", "starting_structure": "a measured one from the Crystallography Open Database"}, "ground_state": {"method": "r²SCAN", "program": "our DFT code", "energy_above_hull_meV_per_atom": 0, "magnetic_order": "none"}, "run_times": {"this_property": ["Our DFT code, r²SCAN DFPT permittivity and Born charges with their ground state (26 atoms, 24 k-points, further k-points of its own for the field's response): 20 s on 16 vCPUs (AMD EPYC).", "pydefect, image-charge correction: 2 s on 4 vCPUs (Intel Xeon).", "Its runs, timed or not, include those on its reference."]}}